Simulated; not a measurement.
{"formula": "Ti6Co2Rh", "space_group": "Immm", "property": "magnetic ground state among collinear orders", "method": {"name": "r²SCAN", "program": "dft", "known_error": "On metals with no moment on V to Ni or in an f shell in our tests, it told rightly whether a magnet has a net moment or is an antiferromagnet in 4 of 7, gave moments to 7 of 18 that have no magnetic order, and made weak magnets' moments several times too large. Its competing phases and elements may have used any of our builds. Put on one zero, their energies agreed within 0.13 meV per atom in nine of ten, but about one magnetic run in fifty ended in another state."}, "notes": ["The moments are spins alone, and a site's is that within a sphere whose radius is about 0.4 of its atom's shortest bond.", "A label such as Ti1 counts that element's sites, in the structure's order.", "The polarisation is averaged over about 0.1 eV.", "r²SCAN puts the magnetic metals Cr, Fe and Co too low in energy beside many of their compounds, so one that has been made can seem unstable, most of all where that element is among its competing phases."], "caution": "Some of these results are doubtful; see the notes after them.", "structure": {"cell": {"a": 8.063, "b": 8.152, "c": 8.261}, "sites": [["Ti", "8l", 0, 0.1753, 0.2158], ["Ti", "8m", 0.318, 0, 0.287], ["Ti", "8n", 0.2992, 0.2405, 0], ["Co", "4e", 0.1479, 0, 0], ["Co", "4g", 0, 0.3538, 0], ["Rh", "2b", 0, 0.5, 0.5], ["Rh", "2c", 0.5, 0.5, 0]], "relaxed_in": "r²SCAN", "starting_structure": "a calculated one from the Alexandria database"}, "values": {"magnetic_order": "ferromagnetic", "kind_of_order_is_decided_in_this_method": false, "net_moment_μB_per_formula_unit": 0.32, "magnetisation_T": 0.027, "site_moments_μB": {"Ti1": 0.04, "Ti2": 0.04, "Ti3": 0.05, "Co2": -0.04}, "spin_polarisation_at_fermi_level_percent": 3, "list_of_orders": [{"order": "parallel spins", "energy_meV_per_magnetic_atom": 0}, {"order": "no moments", "energy_meV_per_magnetic_atom": 0.3}]}, "ground_state": {"method": "r²SCAN", "program": "dft", "energy_above_hull_meV_per_atom": 94}, "notes_on_the_results": {"notes": ["By their coarse meshes of k-points, the list's energies can be several meV off.", "The magnetic order is undecided, since the lowest states are too close to rank with confidence. One of them has no moments, and the values are for another. DFT often gives a metal weak moments that the real one lacks, so this one's may not be real.", "No state is clearly lower than this one, of those found from seven collinear starts. The list's distances and energies, per magnetic atom, are from rougher runs with fewer k-points, on the structure relaxed from parallel spins. With the full k-points, and relaxed only where that promised a gain, the best other state lies 0.2 meV per magnetic atom higher. One rougher run, whose opposed spins are slight within the atomic spheres, ended level with parallel spins, and isn't counted among the other states. The atoms that count as magnetic here are all of the Ti, half of the Co and half of the Rh."]}}